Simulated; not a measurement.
{"formula": "K3CaMn2Cl9", "space_group": "P-3m1", "property": "effective masses", "method": {"name": "r²SCAN+U+rVV10 without spin–orbit coupling or phonons, as the bare bands' conductivity masses, averaged over each edge's carriers at 300 K", "program": "The DFT code and BoltzTraP2 26.3.1"}, "notes": ["A carrier's mass is the harmonic mean over directions.", "The distance to the next band is the least at one k-point, among the states within 0.1 eV of the edge.", "The moments are held in their order, which a real crystal may have lost at 300 K. Another order, even of nearly the same energy, can halve or double a heavy mass.", "These masses can depend strongly on the U, and with the same U two codes differed by a quarter in one of our tests. Real carriers in such a crystal may hop as small polarons, which are left out.", "The remaining notes are on the crystal's structure and ground state.", "In our tests on five chlorides and bromides, the gap in r²SCAN with a U was up to 1.5 eV too narrow.", "r²SCAN+U+rVV10 can choose the wrong magnetic order, or give one to a crystal that really has none."], "caution": "Some of these results are doubtful; see the notes after them.", "structure": {"cell": {"a": 7.196, "c": 8.877}, "sites": [["K", "1a", 0, 0, 0], ["K", "2d", "1/3", "2/3", 0.318], ["Ca", "1b", 0, 0, 0.5], ["Mn", "2d", "1/3", "2/3", 0.8397], ["Cl", "3e", 0.5, 0, 0], ["Cl", "6i", 0.171, 0.829, 0.6768]], "relaxed_in": "r²SCAN+U+rVV10 (U = 1.7 eV on Mn)", "starting_structure": "a calculated one from the Alexandria database"}, "values": {"electron_mass_mₑ": 5.9, "electron_masses_by_direction_mₑ": {"in the ab plane": 4.2, "along c": 31}, "electron_density_of_states_mass_mₑ": 8.4, "effective_density_of_conduction_states_at_300_K_per_cm3": 6.1e+20, "conduction_bottom_at": "Γ", "distance_to_the_next_conduction_band_of_its_spin_eV": 0.01, "hole_mass_mₑ": 6.4, "hole_masses_by_direction_mₑ": {"in the ab plane": 4.9, "along c": 16}, "hole_density_of_states_mass_mₑ": 11, "effective_density_of_valence_states_at_300_K_per_cm3": 9.5e+20, "valence_top_at": "A", "distance_to_the_next_valence_band_of_its_spin_eV": 0.0}, "ground_state": {"method": "r²SCAN+U+rVV10", "program": "dft", "energy_above_hull_meV_per_atom": 43, "magnetic_order": "antiferromagnetic"}, "notes_on_the_results": {"notes": ["Two bands of one spin meet at the valence top, to within 5 meV."], "on_the_method": {"known_error": "We have no test on magnets or on bands as narrow as its electrons' and holes', whose masses depend strongly on the functional and the U, and whose real carriers often hop as small polarons."}}, "run_times": {"this_property": ["r²SCAN+U+rVV10 single point with band energies, 5 runs (15 atoms, 5×5×5 k-mesh, spin-polarised): from 11 s (bands at 24 k-points) to 72 s (bands at 320 k-points) on 16 vCPUs, summing to 3.9 min.", "BoltzTraP2, band interpolation and Boltzmann transport (15 atoms, 12 bands, 264 irreducible k-points): 5 s on 4 vCPUs (Intel Xeon).", "Together these used 62 vCPU-minutes."]}}